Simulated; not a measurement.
{"formula": "Ho6RhBi2", "space_group": "P-62m", "property": "magnetic ground state among collinear orders", "method": {"name": "r²SCAN+rVV10", "program": "our DFT code", "known_error": "On metals with no moment on V to Ni or in an f shell in our tests, it told rightly whether a magnet has a net moment or is an antiferromagnet in 4 of 7, gave moments to 7 of 18 that have no magnetic order, and made weak magnets' moments several times too large. Its competing phases and elements may have used one too. Put on one zero, their energies agreed within 0.13 meV per atom in nine of ten, but about one magnetic run in fifty ended in another state."}, "notes": ["The moments are spins alone, and a site's is that within a sphere whose radius is about 0.4 of its atom's shortest bond.", "A label such as Ho1 counts that element's sites, in the structure's order.", "The values with spin–orbit coupling rest on a further run, with no atom moved and the spins started along c. All the others leave it out. That run, and the one without it on the same k-points, are VASP's in r²SCAN, since our DFT code can't add it with our PAW files that hold 4f electrons in the core. VASP's hold them there too.", "The polarisation is averaged over about 0.1 eV.", "Ho is calculated as trivalent, with its 4f electrons held in the core, so their moment and levels are left out. Its PAW file is pslibrary's, regenerated with an added f projector that was set by agreement with VASP.", "The ground state's values with spin–orbit coupling are our DFT code's without it, plus the changes that VASP finds in r²SCAN, since our DFT code can't add it with our PAW files that hold 4f electrons in the core.", "r²SCAN+rVV10 can give a metal moments that are too large, or that the real one lacks, and can choose the wrong order."], "caution": "Some of these results are doubtful; see the notes after them.", "structure": {"cell": {"a": 8.279, "c": 4.094}, "sites": [["Ho", "3f", 0.3956, 0, 0], ["Ho", "3g", 0.7622, 0, 0.5], ["Rh", "1a", 0, 0, 0], ["Bi", "2d", "1/3", "2/3", 0.5]], "relaxed_in": "r²SCAN+rVV10", "starting_structure": "a calculated one from the Materials Project"}, "values": {"magnetic_order_without_4f_moments": "ferromagnetic", "kind_of_order_is_decided_in_this_method": true, "net_moment_without_4f_moments_μB_per_formula_unit": 3.13, "magnetisation_without_4f_moments_T": 0.15, "site_moments_without_4f_moments_μB": {"Ho1": 0.27, "Ho2": 0.13, "Rh": 0.16}, "spin_polarisation_at_fermi_level_percent_without_4f_moments": 6, "with_spin_orbit": {"sizes_of_spin_moments_without_4f_moments_μB": {"Ho": {"from": 0.12, "to": 0.26}, "Rh": 0.15}, "net_spin_moment_without_4f_moments_μB_per_formula_unit": 2.98}, "without_it_on_the_same_k_points": {"sizes_of_spin_moments_without_4f_moments_μB": {"Ho": {"from": 0.12, "to": 0.26}, "Rh": 0.16}, "net_spin_moment_without_4f_moments_μB_per_formula_unit": 2.99}, "list_of_orders": [{"order": "parallel spins", "energy_meV_per_magnetic_atom": 0}, {"order": "no moments", "energy_meV_per_magnetic_atom": 43}]}, "ground_state": {"method": "r²SCAN+rVV10", "program": "our DFT code", "energy_above_hull_meV_per_atom": 10}, "notes_on_the_results": {"notes": ["By their coarse meshes of k-points, the list's energies can be several meV off.", "Its only moments lie outside the 4f shells of Ho. The real crystal's order would be set by the 4f moments, which are left out.", "This is the lowest state found from seven collinear starts. The list's distances and energies, per magnetic atom, are from rougher runs with fewer k-points, on the structure relaxed from parallel spins. With the two compared states relaxed and with the full k-points, the best other state lies 41 meV per magnetic atom higher. The atoms that count as magnetic here are half of the Ho and all of the Rh.", "Its lanthanide's own metal may have a lower magnetic order or stacking than we have counted, which could raise the energy above the hull slightly."]}}